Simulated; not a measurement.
{"film": "Cu", "face": "Cu(111)", "precursor": "[CuCl]3", "co_reactants": ["Zn(C2H5)2"], "about": "A calculated cycle of thermal atomic layer deposition (ALD), in growth on one face of the film itself, so it says nothing of nucleation on another material. Its values are calculated, and use a measurement only where they say so. The precursor and the process may never have been tried, and volatility wasn't calculated. * marks an adsorbed species, (g) a gas and (s) a solid. Formulas show which atoms are joined, and no multiple bonds.", "caveat": "In rev-vdW-DF2's tests of this slab with Cl, CO and an adatom, a finer k-mesh than the energies' moved an energy of adsorption by up to 0.02 eV (1.4%), a wider cell (where the site was the same) by 0.03 eV (2.2%), and more held layers by 0.04 eV (3.0%), where the percentages are of those energies' mean size.", "series": ["Thermal ALD on Cu(111) with Zn(C2H5)2, in which the metal's precursor changes", "Thermal ALD on Cu(111) from [CuCl]3, in which the co-reactant changes", "Thermal ALD from [CuCl]3 and Zn(C2H5)2, in which the film or its face changes"], "conditions": "[CuCl]3 at 10 Pa for 2 s, then Zn(C2H5)2 at 100 Pa for 10 s, each followed by 5 s in vacuum. Single CuCl units are in equilibrium with larger molecules, which are taken to land as such units with no barrier.", "method": {"slab": "The slab was cut from the crystal at rev-vdW-DF2's lattice (a = 3.608 Å), and is 6.2 Å thick, with its lowest 50% of atoms held.", "dft": "Plane-wave PAW DFT in our DFT code. Each adsorbed fragment and each step was calculated alone on a slab about 11 to 14 Å wide. Learned potentials proposed poses and paths, and rev-vdW-DF2 gave the structures and the adsorbates' harmonic vibrations. r²SCAN+rVV10, optB88-vdW and RPBE are single points on those. optB88-vdW is close kin to rev-vdW-DF2, so their agreement shows little. RPBE has no dispersion, and can leave a molecule unbound on those structures, which acts as a false barrier to its landing, so its kinetics means little for bulky precursors.", "network": "The steps were listed by rule: the loss of each ligand, the scissions of small fragments, chosen transfers of H and of ligands, and the ways to volatile products. A step outside that list may be faster. A metal complex or silane that any of our cycles doses is taken only in the pose in which it lands, even where a step makes it on the face. Some have a form that is lower by 0.2 to about 2 eV, so such a step can be far too slow. No step here joins C* to C2*, which can matter. The co-reactant by itself runs on all this cycle's steps, which depend on the precursor's ligands, so its own deposit, and whether growth counts as self-limited, can differ greatly between cycles on one face.", "rates": "Harmonic transition-state theory, on the adsorbates' own modes less a saddle's lowest, with those under 50 cm⁻¹ raised to that, and ideal gases with their full entropy. There's no tunnelling, and equivalent paths count once. Diffusion and a molecule's landing in its adsorbed state are assumed to have no barrier. An atom joins or leaves a solid, with no barrier, as a bare adatom. On a flat face a lone one usually lies well above the solid, so the last ligand may leave more easily at a real step or island. A metal atom can also do so with one of the face's O, as at a kink, and in a further run with one halogen. Either can give etching, which may or may not be real. Where DFT's layers of a compound film's own elements, or of Al or Zn, gather into islands, atoms also pass straight between those and the solids, which can speed etching as well as growth, though a step's values are a lone adatom's. Other atoms first have to leave theirs.", "simulation": "Our own mean-field rate equations, with 15 sites a nm² and nothing fitted to measurements, ran from the clean face for up to 100 cycles. Residues can go on building up for thousands, so even a growth that isn't marked as still changing may later fall, or stop. By-products never return, one with a metal, Si or B but no C or H leaves no faster than its vapour pressure in that functional allows (where it isn't also a reactant, and the calculated solids and 100 Pa of O2 can make it up; RPBE's is often many powers of ten above the others', and can give false etching), and the face keeps its structure. In a cycle, residues stay on top and block the face, and a solid that their chemical potentials favour is only noted. The precursor was also run by itself, on the steps that all its cycles on this face share, and once more with its metal's carbides, nitrides, oxides and phosphides free to grow and one atomic layer of the film within reach. Any carbon of its own can also become graphite, with no barrier, in a third such run, and in no other. In those three its own O, and its N except on a nitride, are crowded as its other fragments are. No other solid has a surface of its own, so the model can miss the growth of an oxide that ends a real window. The cycles ended sooner only where they repeated exactly, or were very slow to integrate. Any others are marked as still changing if their deposit varied by over 5% plus 0.005 atoms a nm² in the last 30, unless they swing. A swing's mean can depend on the time steps. Bare foreign adatoms that are under 1e-20 a site name no solid, unless the face also holds islands of them, or bare carbon chains.", "crowding": "A fragment's binding weakens as in DFT's layers of it, or of one with the same two or more atoms other than H, and steeply beyond the densest, which a small cell can make too sharp for a large ligand. Any other, and NH3, is raised by the layer's spreading pressure times its van der Waals footprint, and if it's volatile by at most its binding. Any attraction in DFT's layers is left out, unless single atoms gather into islands. A gas with a calculated vapour pressure counts as volatile above 1e-4 Pa, a sharp switch that can itself start or stop the growth. Only this cycle's own layers lend their curves, so another cycle on this face may crowd the same fragment differently. A molecule that may lie on top of the layer takes almost no room, so one that evaporates slowly can pile up past a layer. A metal complex's saddle is raised as its reactants are, and any other by the mean of its two sides. There are no hydrogen bonds between unlike species, so NH3 and H2O are hindered too much. In 5678 of our rev-vdW-DF2 calculations of a fragment or a saddle in a layer of another, made after this rule was chosen, the mean rise was 0.52 eV, and 0.80 eV by this rule, whose mean error was 0.50 eV (77% of the rises' mean size). 40% of those layers were of O, CO, Cl or F, and 75% on pure metals. A full layer can jam, since a step's products need their whole size in it, which can give a false lack of growth. Growth can be very sensitive to those sizes: making one residue 7% smaller cut one cycle's a hundredfold, and giving fragments that differ only in H their own sizes, in place of one, moved some onsets by over 200 K, in several functionals alike. The model also assumes that H crowds only H, that bare metal atoms crowd only each other, that a co-reactant's own O, N, halogen, Si, B, Al or Zn species crowd only each other (but for O beside a halide or oxide precursor), and that all the rest crowd each other. In DFT's layers those groups do crowd each other. The assumption stands in for a real layer's defects and for reactions on top of it, so the groups' amounts can add up to more than a real face holds. One further run has a single group."}, "checks_against_measurements": ["This model missed our pass mark against published processes (70% of each outcome right, and temperatures within 50 K, better than guessing their median and 75% in order). So did an earlier version, whose cases guided its changes. It ran at its own doses, on flat faces, and is fitted to no case, but wasn't built blind to any. Growth counted, self-limited or not, at any temperature that the paper tried, unless one foreign solid stayed favoured. The figures are rev-vdW-DF2's. Its new cases are too few for a pass. Of 6 processes that grew the metal, it grew it in 3, but all of those are just old cases with one more dose. In 6 that grew an oxide or a nitride, it grew no metal, but nothing else either. For 7 precursors, its temperatures of decomposition were a mean 219 K from the published ones (42% of the absolute temperature; +162 K with its sign), or 120 K (23%; +40 K) if their carbon can become graphite, against 85 K for guessing their median. Many of the published ones are only upper bounds, and one is disputed. On the old cases, which are no test of the changes, it grew the metal in 19 of the 24 that did (RPBE in 4, and rev-vdW-DF2 in 2 if every adsorbate crowds every other), and wrongly in 3 of the 11 that didn't. It was off by 78 K (16%; +58 K) in 18 lowest reported temperatures of growth, against 47 K for guessing, and by 267 K (50%; +255 K) in 8 of decomposition, or 126 K (24%; +37 K) with graphite, against 86 K. Temperatures outside 50 to 650 °C count as those ends, and without graphite 9 of the 15 precursors didn't decompose below 650 °C. Most of the processes that grew the metal burn the ligands of Ru, Rh or Ir, and none confirms the model's growth from a chloride, or of a silicide or an aluminide.", "The model also missed our pass mark on published processes for Co, Cu, Ni, Pt, W and four nitrides, with no silicide or aluminide among them. They were listed beforehand, but the model was then changed after runs on closely related cycles, and a few weren't calculated. In rev-vdW-DF2 it grew the metal in 13 of 15 that did (7 if every adsorbate crowds every other, and 4 in RPBE), though two of those were only a Cu precursor's own decomposition. The count stayed at 13 until more of nitrogen's steps were added, which made it 14, but that came after these results had been seen, so the gain is no test. It grew the metal in just 2 of 12 more that had been set aside as poorer tests. It grew a conducting nitride in 2 of 10 that did, and only from 450 °C. Of 28 that gave an oxide, another nitride or nothing, it wrongly grew the conductor in 11 (4 with that crowding), and nothing in 14. With O₂ or O₃ as the only co-reactant, all 12 processes of Co, Cu, Ni and W really gave oxides, but it gave the metal in 7. It was off by a mean 122 K (23% of the absolute temperature; +89 K with its sign) in 11 lowest reported temperatures of growth, most of all on the nitrides, against 79 K for guessing their median. In 11 temperatures of decomposition, many only bounds and none on Cu or Ni, it was off by 264 K (51%; +264 K), or 135 K (26%; +84 K) with graphite, against 66 K. Those figures count as 650 °C the 2 that didn't grow below that, and the 7 that didn't decompose (1 with graphite).", "Against the tabulated enthalpies of 26 whole reactions of 12 precursors (halides, carbonyls and RuO₄), for each molecule of precursor, the mean absolute error was 1.57 eV (47% of the mean size) in rev-vdW-DF2, 1.59 (47%) in r²SCAN+rVV10, 1.94 (57%) in optB88-vdW and 1.76 (52%) in RPBE. Every one was too far uphill in every method, so the methods' spread doesn't show this error. VASP repeated three of them in all but RPBE, and was a further 0.05 to 0.36 eV uphill (2% to 13% of the error). In rev-vdW-DF2, 93 differences between them of over 0.3 eV (5.1 on average) were 15% off, and 95% had the right sign. So rev-vdW-DF2 missed our pass mark (0.5 eV and 15%). For 3 that burn two precursors' ligands, the mean absolute error was 5.53 eV (8.9% of the mean size) in rev-vdW-DF2, 4.46 (7.1%) in r²SCAN+rVV10, 5.67 (9.1%) in optB88-vdW and 4.88 (7.8%) in RPBE. So rev-vdW-DF2 missed our pass mark (the same).", "Against 15 barriers of small molecules on Ru, Rh, Ir and NiAl, derived from measurements (three are those of functionals that match molecular beams, one of them RPBE), the mean absolute error was 0.41 eV (46% of the mean size) in rev-vdW-DF2, 0.50 (55%) in r²SCAN+rVV10, 0.35 (39%) in optB88-vdW and 0.16 (18%) in RPBE. On average rev-vdW-DF2 put the 7 from the gas 0.56 eV (77%) too low, the 5 splittings on the surface 0.29 eV (31%) too low and the 3 recombinations 0.28 eV (22%) too high. In rev-vdW-DF2, 29 differences between them of over 0.2 eV (0.87 on average) were 58% off, and 86% had the right sign. So rev-vdW-DF2 missed our pass mark (0.2 eV and 25%, with differences under 50% off and 85% right in sign). RPBE met it. Trends between faces are barely tested. No measured case had a halogen, a precursor or a large ligand, or was on Mo or a silicide.", "Against 9 binding energies of H, O and small molecules on Ru, Rh and Ir, derived from measurements, the mean absolute error was 0.33 eV (29% of the mean size) in rev-vdW-DF2, 0.49 (43%) in r²SCAN+rVV10, 0.33 (29%) in optB88-vdW and 0.29 (25%) in RPBE. In rev-vdW-DF2, all of them were too strong. RPBE's error is mostly that of NH₃ and two alkanes, which it binds too weakly or not at all. In rev-vdW-DF2, 7 differences between them of over 0.2 eV (0.61 on average) were 25% off, and 100% had the right sign. So rev-vdW-DF2 missed our pass mark (0.2 eV and 25%, with differences under 50% off and 85% right in sign). Trends between faces are barely tested. No measured case had a halogen, a precursor or a large ligand, or was on Mo or a compound."], "this_network": {"fragments": 32, "steps": {"with a saddle": 39, "with an estimated top": 3, "dropped, since a fragment of theirs falls apart by itself": 7, "left out for want of a value": 1}, "layers": 9, "left_out": ["Zn(C2H5)* + CuCl* → Zn(C2H5)Cl* + Cu*"]}, "how_steps_are_given": "Each functional's list is the reaction energy and the barrier (electronic, in eV), and log10 of the rate constant per second at 200, 300 and 400 °C. All are for the bare face, and count from reactants that lie apart, so crowding changes them. A rate is the constant times each reactant's coverage, and a landing's is for one site at its dose's pressure. The bonds and the prefactor are rev-vdW-DF2's, and the prefactor goes with the electronic barrier at 300 °C. The lists of fastest steps rank only scissions, chosen transfers and desorption, and not additions or most other reverse steps, which may be faster.", "cycle": {"simulation": "rev-vdW-DF2's at 275 °C", "outcome": "self-limited growth", "its last cycle's balance for each Cu atom, to two figures, without traces but with side reactions, which an endless supply of gas can make huge": "21000 Zn(C2H5)2(g) + 0.13 [CuCl]3(g) + 0.15 [CuCl]4(g) → Cu(s) + Zn(C2H5)Cl(g) + 21000 Zn(g) + 32000 C2H4(g) + 9400 C2H6(g) + 0.3 C2H2(g) + 11000 H2(g)", "route": "One closed route along that cycle's net flows, for one unit of Cu. Others run beside it, so its net reaction needn't be the balance.", "net": {"reaction": "Zn(C2H5)2(g) + 1/4 [CuCl]4(g) → Cu(s) + Zn(C2H5)Cl(g) + 1/2 C2H4(g) + 1/2 C2H6(g)", "electronic energy, and free energy at 200, 300 and 400 °C with each gas at 1 bar, in eV": {"rev-vdW-DF2": [-1.09, -1.54, -1.62, -1.71], "r²SCAN+rVV10": [-1.2, -1.65, -1.74, -1.82], "optB88-vdW": [-1.07, -1.51, -1.6, -1.69], "RPBE": [-0.93, -1.38, -1.47, -1.55]}, "agreement": "The functionals agree on the sign at 300 °C, where they differ by up to 0.27 eV, or 17% of its mean size.", "by_other_methods": {"about": "Enthalpy at 298 K, partly from measurement. The gases and the solid's free atoms are in each method, in Gaussians, with rev-vdW-DF2's vibrations. The atoms condense by their elements' measured enthalpies of sublimation (CRC Handbook, 2000), and a compound forms from its elements in rev-vdW-DF2. It has no spin–orbit coupling, whose lowering of a heavy atom would put deposition further downhill. No rate or simulation uses it. Against the tabulated enthalpies of 12 reductions of gaseous halides and oxides by H₂, the mean absolute error was 0.46 eV (20% of the mean size) in ωB97M-V, 0.55 (23%) in ωB97M(2) and 0.35 (15%) in CCSD(T). So ωB97M-V missed our pass mark (0.5 eV and 15%). On the 26 reactions by which the slabs' methods were checked, the mean absolute error was 0.72 eV (21% of the mean size) in ωB97M-V, 0.85 (25%) in ωB97M(2) and 0.32 (9.4%) in CCSD(T). On the 3 that burn ligands, the mean absolute error was 1.68 eV (2.7% of the mean size) in ωB97M-V, 1.68 (2.7%) in ωB97M(2) and 0.32 (2.1%) in CCSD(T) (on the 1 that gave a value). No scored case had Rh or Ir.", "enthalpy_at_25_°C_eV": {"CCSD(T)": -0.74, "ωB97M-V": -0.98, "ωB97M(2)": -0.75}}}, "doses": [{"dose": "[CuCl]3", "sum": "1/4 [CuCl]4(g) → Cu(s) + Cl*", "steps": [{"step": "[CuCl]4(g) → 4 CuCl*", "times": "1/4", "rev-vdW-DF2": [-1.95, 0.0, 3.5, 3.3, 3.1], "r²SCAN+rVV10": [-2.77, 0.0, 3.6, 3.4, 3.2], "optB88-vdW": [-2.06, 0.0, 3.5, 3.4, 3.1], "RPBE": [0.03, 0.03, -1.7, -1.7, -1.8]}, {"step": "CuCl* → Cu* + Cl*", "rev-vdW-DF2": [0.05, 0.18, 10.5, 10.8, 11.1], "r²SCAN+rVV10": [0.04, 0.18, 10.4, 10.8, 11.0], "optB88-vdW": [0.07, 0.19, 10.4, 10.8, 11.0], "RPBE": [0.14, 0.25, 9.7, 10.2, 10.5], "bonds_at_the_saddle": "Cu–Cl 3.08 Å", "log10_prefactor": 12.4}, {"step": "Cu* → Cu(s)", "reaction_energy_eV": {"rev-vdW-DF2": -0.81, "r²SCAN+rVV10": -0.97, "optB88-vdW": -0.76, "RPBE": -0.7}}]}, {"dose": "Zn(C2H5)2", "sum": "Zn(C2H5)2(g) + Cl* → Zn(C2H5)Cl(g) + 1/2 C2H4(g) + 1/2 C2H6(g)", "steps": [{"step": "Zn(C2H5)2(g) → Zn(C2H5)* + C2H5*", "note": "No minimum was found for Zn(C2H5)2*, whose pieces stand for it.", "rev-vdW-DF2": [-1.07, 0.0, 4.9, 4.8, 4.8], "r²SCAN+rVV10": [-1.48, 0.0, 4.9, 4.8, 4.8], "optB88-vdW": [-1.12, 0.0, 4.9, 4.8, 4.8], "RPBE": [-0.02, 0.0, 1.7, 1.9, 2.0]}, {"step": "Zn(C2H5)* + Cl* → Zn(C2H5)Cl(g)", "note": "No minimum was found for Zn(C2H5)Cl*, whose pieces stand for it.", "rev-vdW-DF2": [1.32, 1.32, 2.7, 5.0, 6.5], "r²SCAN+rVV10": [1.76, 1.76, -2.1, 1.0, 3.2], "optB88-vdW": [1.35, 1.35, 2.3, 4.7, 6.3], "RPBE": [0.39, 0.39, 12.5, 13.1, 13.1], "log10_prefactor": 16.5}, {"step": "C2H5* → C2H4* + H*", "times": "1/2", "rev-vdW-DF2": [0.1, 0.73, 6.2, 7.4, 8.2], "r²SCAN+rVV10": [0.03, 0.69, 6.7, 7.8, 8.5], "optB88-vdW": [0.12, 0.81, 5.4, 6.7, 7.6], "RPBE": [0.2, 0.87, 4.8, 6.2, 7.2], "bonds_at_the_saddle": "C–H 1.56 Å", "log10_prefactor": 13.8}, {"step": "C2H5* + H* → C2H6*", "times": "1/2", "rev-vdW-DF2": [-0.91, 0.53, 7.3, 8.4, 9.1], "r²SCAN+rVV10": [-0.69, 0.68, 5.7, 7.0, 8.0], "optB88-vdW": [-1.0, 0.53, 7.4, 8.4, 9.1], "RPBE": [-1.3, 0.47, 8.0, 8.9, 9.6], "bonds_at_the_saddle": "C–H 1.80 Å", "log10_prefactor": 13.1}, {"step": "C2H4* → C2H4(g)", "times": "1/2", "rev-vdW-DF2": [0.43, 0.43, 11.6, 12.2, 12.6], "r²SCAN+rVV10": [0.66, 0.66, 9.1, 10.2, 10.9], "optB88-vdW": [0.43, 0.43, 11.6, 12.2, 12.6], "RPBE": [-0.23, 0.0, 13.0, 13.1, 13.1], "log10_prefactor": 16.0}, {"step": "C2H6* → C2H6(g)", "times": "1/2", "rev-vdW-DF2": [0.2, 0.2, 11.8, 12.0, 12.1], "r²SCAN+rVV10": [0.28, 0.28, 11.0, 11.3, 11.6], "optB88-vdW": [0.27, 0.27, 11.1, 11.4, 11.6], "RPBE": [-0.16, 0.0, 13.0, 13.1, 13.1], "log10_prefactor": 13.8}]}]}, "competing_reactions": {"fastest_steps_of_each_reactant_and_ligand": {"CuCl*": [{"step": "CuCl* + Zn* → ZnCl* + Cu*", "note": "Its top is the highest of several saddles.", "rev-vdW-DF2": [-0.1, 0.0, 13.0, 13.0, 12.9], "r²SCAN+rVV10": [-0.08, 0.0, 13.0, 13.0, 12.9], "optB88-vdW": [-0.1, 0.0, 13.0, 12.9, 12.9], "RPBE": [-0.46, 0.0, 13.0, 13.1, 13.1], "bonds_at_the_saddle": "Cu–Cl 2.10 Å, Cl–Zn 4.17 Å", "log10_prefactor": 13.0}, {"step": "CuCl* → Cu* + Cl*", "values": "as above"}, {"step": "CuCl* + H* → Cu* + HCl*", "note": "Its top isn't a converged saddle, but is held where a learned potential's was.", "rev-vdW-DF2": [1.18, 1.18, 1.7, 4.0, 5.6], "r²SCAN+rVV10": [1.54, 1.54, -1.8, 1.1, 3.2], "optB88-vdW": [1.15, 1.16, 2.0, 4.2, 5.8], "RPBE": [0.9, 1.0, 3.7, 5.6, 7.0], "log10_prefactor": 14.4}, {"step": "CuCl* → CuCl(g)", "rev-vdW-DF2": [2.44, 2.44, -9.7, -5.3, -2.2], "r²SCAN+rVV10": [2.93, 2.93, -14.9, -9.6, -5.9], "optB88-vdW": [2.47, 2.47, -9.9, -5.5, -2.4], "RPBE": [1.69, 1.69, -1.7, 1.3, 3.4], "log10_prefactor": 16.2}], "C2H5*": [{"step": "C2H5* → C2H4* + H*", "values": "as above"}, {"step": "C2H5* → CH3CH* + H*", "rev-vdW-DF2": [0.64, 1.13, 2.2, 4.0, 5.3], "r²SCAN+rVV10": [0.53, 1.09, 2.6, 4.4, 5.6], "optB88-vdW": [0.72, 1.21, 1.3, 3.3, 4.7], "RPBE": [0.73, 1.24, 1.0, 3.0, 4.5], "bonds_at_the_saddle": "C–H 1.83 Å", "log10_prefactor": 14.0}, {"step": "C2H5* → CH2* + CH3*", "rev-vdW-DF2": [1.02, 1.55, -2.9, -0.1, 1.8], "r²SCAN+rVV10": [0.8, 1.52, -2.6, 0.1, 2.0], "optB88-vdW": [1.1, 1.58, -3.2, -0.4, 1.6], "RPBE": [1.22, 1.67, -4.2, -1.2, 0.9], "bonds_at_the_saddle": "C–C 2.34 Å", "log10_prefactor": 13.5}]}, "the_precursor_alone": {"about": "One dose and purge of the precursor on the clean face at 400 °C, in rev-vdW-DF2's simulation.", "gases_given_off_less_taken_up_per_nm2": {"[CuCl]3(g)": -1.6, "[CuCl]4(g)": -0.59, "CuCl(g)": -0.21}, "left_on_each_nm2": {"Cl*": 7.4}, "one_of_its_routes": "[CuCl]3(g) → 3 Cu(s) + 3 Cl*", "steps": [{"step": "[CuCl]3(g) → 3 CuCl*", "rev-vdW-DF2": [-1.77, 0.0, 2.9, 3.3, 3.4], "r²SCAN+rVV10": [-2.42, 0.0, 2.6, 3.0, 3.3], "optB88-vdW": [-1.87, 0.0, 2.8, 3.2, 3.4], "RPBE": [-0.22, 0.0, 2.0, 2.0, 2.0]}, {"step": "CuCl* → Cu* + Cl*", "times": "3", "values": "as above"}, {"step": "Cu* → Cu(s)", "times": "3", "values": "as above"}]}, "by_thermodynamics": {"about": "Each reactant's most favourable overall reaction by itself or with the film, whatever its rate, among the calculated solids and this network's gases, by rev-vdW-DF2's free energy at 300 °C.", "[CuCl]3": {"reaction": "[CuCl]4(g) → 4 CuCl(s)", "electronic energy, and free energy at 200, 300 and 400 °C with each gas at 1 bar, in eV": {"rev-vdW-DF2": [-1.08, -0.29, -0.14, 0.01], "r²SCAN+rVV10": [-1.72, -0.92, -0.77, -0.62], "optB88-vdW": [-1.43, -0.63, -0.48, -0.33], "RPBE": [1.23, 2.03, 2.17, 2.32]}, "agreement": "The functionals disagree on the sign at 300 °C, where they differ by up to 2.94 eV, or 330% of its mean size."}, "Zn(C2H5)2": {"reaction": "Cu(s) + Zn(C2H5)2(g) → CuZn(s) + 3/2 C(s) + 5/2 CH4(g)", "electronic energy, and free energy at 200, 300 and 400 °C with each gas at 1 bar, in eV": {"rev-vdW-DF2": [-2.45, -3.23, -3.38, -3.52], "r²SCAN+rVV10": [-2.71, -3.5, -3.64, -3.78], "optB88-vdW": [-2.42, -3.21, -3.36, -3.49], "RPBE": [-2.02, -2.81, -2.95, -3.09]}, "agreement": "The functionals agree on the sign at 300 °C, where they differ by up to 0.69 eV, or 21% of its mean size."}}, "decomposition_in_the_gas": {"method": "Single points in Gaussian bases in our DFT code, on PBE0-D3(BJ) structures, for the single steps that a search with the learned potential OrbMol-v2 found likeliest. Saddles have transition-state theory's rates, and bonds that break without one a ceiling, from rejoining at every collision. The rates are for 10 Pa of the vapour in 100 Pa of N2, and are forward ones alone, so less is lost where the products rejoin. Surfaces, chains and routes of several steps aren't counted, and can be far faster. Against 5 measured rates of silanes' and aluminium alkyls' eliminations at high pressure, the rates were off by a mean factor of 18.1 in ωB97M-V, 19.8 in PBE0-D3(BJ) and 86.0 in r²SCAN-D4. As free-energy barriers, in ωB97M-V, 8 differences between them of over 0.2 eV (0.68 on average) were 29% off, and 100% had the right sign. So ωB97M-V missed our pass mark (tenfold, with differences under 50% off and 85% right in sign). No transition metal's rate was checked, nor the slowing at low pressure. These rates aren't in the simulation.", "[CuCl]3": {"fastest_at_400_°C": "CuCl → Cu + Cl", "doubts": ["These are the rates of the route through single CuCl alone, and neither the vapour's rate nor a ceiling on it: at 300 °C it's mostly oligomers, which may decompose far faster by themselves."], "log10 of the calculated channels' forward rate per second at 200, 300 and 400 °C": {"ωB97M-V": [-45.8, -35.2, -27.9], "PBE0-D3(BJ)": [-34.2, -27.0], "r²SCAN-D4": [-48.6, -37.5, -29.8], "ωB97M(2)": [-47.5, -36.6, -29.0]}, "notes_on_the_results": {"doubts": ["The splitting of Cu2Cl2 or Cu3Cl3 or Cu4Cl4 isn't counted as decomposition. In ωB97M-V, under 0.1% of the formula units in 10 Pa are single CuCl at 100 °C, and under 0.1% at 400 °C. The total lacks their reactions with each other, and the oligomers' own channels."]}}, "Zn(C2H5)2": {"fastest_at_400_°C": "Zn(C2H5)2 → Zn(C2H5) + C2H5", "doubts": ["The total lacks Zn(C2H5)2 → Zn(CH3CH) + C2H6, which has no rate but may be faster."], "log10 of a ceiling on the calculated channels' forward rate per second at 200, 300 and 400 °C": {"ωB97M-V": [-8.5, -4.7, -1.7], "PBE0-D3(BJ)": [-8.0, -4.0, -0.7], "r²SCAN-D4": [-6.4, -2.9, 0.0], "ωB97M(2)": [-8.7, -5.0, -2.1], "CCSD(T)": [-8.4, -4.7, -2.1]}}}}, "simulated_growth": {"about": "Simulated every 25 °C. Growth is the metal's atoms a nm² in the last cycle, and counts from 0.15. It's unlimited, as in chemical vapour deposition, if it's over 30 or if a dose of the precursor by itself still deposits over a quarter as much after 200 to 1,900 s of it, on the shared steps, which lack any traps or routes that this cycle's add. That deposit may then still be changing, by tenfold or more. What one reactant deposits otherwise is named at about that share, and etching is a net loss of the metal. Such rates assume an endless supply of gas. Self-limited growth needn't be saturated, since the cycle may clear the residues that stop a reactant by itself. A window is where growth is self-limited, the metal's share of the deposit is within 9 at.% of the film's, the precursor doesn't go on depositing with its residues, and no foreign solid is named. One is named only if it's favoured at the end of every dose (in unlimited growth, of the precursor's), among the elements and the incomplete set of compounds, nearly all binary, that were calculated. The face also has to hold over one atom a nm² of each of its foreign elements, even if only in whole ligands, so a solid may be favoured within a window too. Of several, the one that gains most for each of its atoms is named, though another may be more stable. All four functionals put every checked deposition from a halide, a carbonyl or RuO4 too far uphill, by about half of its enthalpy's mean size, so a lack of growth, or etching, may be false even where they agree.", "doubt": "For this halide the functionals may err downhill. rev-vdW-DF2's enthalpy of 1/4 [CuCl]4(g) → Cu(s) + 1/2 Cl2(g) at 25 °C is 0.72 eV, 28% under ωB97M-V's 1.00 (which uses the metal's measured sublimation), and optB88-vdW's is near it. So their growth, above all by the precursor alone, may be false or begin too cold. Zn or ZnCl2 leaves as fast as its vapour pressure in the model allows at 75 to 125 °C in rev-vdW-DF2; 150 to 650 °C in r²SCAN+rVV10; 100 to 150 °C in optB88-vdW. That rate is an upper bound, and the pressure can be several powers of ten off, so any etching, onset or end of growth there is unsure. In rev-vdW-DF2 CuCl's dose is over 10,000 times its vapour pressure at 50 °C, so it would probably just condense there. The model doesn't let it, so any growth there may be false. At 125 to 175 °C in rev-vdW-DF2 growth counts as unlimited only because it's over 30 atoms a nm². It may be saturated, since one layer of Zn can reduce about 45 of a monohalide. Growth counts as self-limited at 200 to 575 °C in rev-vdW-DF2, though it's unlimited at a lower temperature. Only thresholds tell the two apart, so it may still rise in step with the dose.", "rev-vdW-DF2": {"°C": [100, 150, 200, 250, 300, 350, 400], "Cu in a cycle": [24, 42, 26, 7.2, 7.2, 7.3, 7.4], "Cu from the precursor alone": [0, 0, 0, 0, 0, 0, 0.013]}, "r²SCAN+rVV10": {"°C": [100, 150, 200, 250, 300, 350, 400], "Cu in a cycle": [13, 13, 35, 73, 73, 73, 73], "Zn in a cycle": [88, 2100, 25000, 190000, 1000000, 4200000, 9100000], "Cu from the precursor alone": [0, 0, 0, 0, 0, 0, 0], "atoms from Zn(C2H5)2 alone, in one dose after a long exposure of the clean face": [90, 2100, 25000, 190000, 1000000, 4200000, 9100000]}, "optB88-vdW": {"°C": [100, 150, 200, 250, 300, 350, 400], "Cu in a cycle": [16, 22, 11, 7.4, 7.4, 7.4, 7.6], "Cu from the precursor alone": [0, 0, 0, 0, 0, 0, 0]}, "RPBE": {"°C": [100, 150, 200, 250, 300, 350, 400], "Cu in a cycle": [4.6, 4.6, 4.7, 4.7, 4.5, 0.75, 0.023], "Cu from the precursor alone": [0, 0, 0, -0.013, 0, 0, 0]}, "rev-vdW-DF2, if every adsorbate crowds every other": {"50 to 100 °C": "self-limited growth", "125 to 175 °C": "unlimited growth", "200 to 575 °C": "self-limited growth", "600 to 650 °C": "unlimited growth"}, "rev-vdW-DF2, if a metal atom can join or leave the film with one halogen, as at a kink": {"50 to 100 °C": "self-limited growth", "125 to 175 °C": "unlimited growth", "200 to 575 °C": "self-limited growth", "600 to 650 °C": "unlimited growth"}}, "one_simulated_cycle": {"about": "Cycle 3 of rev-vdW-DF2's simulation at 275 °C, on each nm². Only the largest amounts are given.", "doses": [{"dose": "[CuCl]3", "gases_given_off_less_taken_up": {"[CuCl]4(g)": -1.1, "[CuCl]3(g)": -0.94}, "left_after_its_purge": {"Cl*": 7.2}}, {"dose": "Zn(C2H5)2", "gases_given_off_less_taken_up": {"C2H4(g)": 230000, "Zn(C2H5)2(g)": -150000, "Zn(g)": 150000, "H2(g)": 82000, "C2H6(g)": 68000, "Zn(C2H5)Cl(g)": 7.2, "C2H2(g)": 2.2}, "left_after_its_purge": {}}]}, "simulated_window_up_to_400_°C": {"rev-vdW-DF2": "50 to 100 and 200 to 400 °C", "r²SCAN+rVV10": "none", "optB88-vdW": "50 to 400 °C", "RPBE": "50 to 375 °C", "agreement": "The functionals disagree on whether there is one.", "rev-vdW-DF2, if every adsorbate crowds every other": "50 to 100 and 200 to 400 °C", "rev-vdW-DF2, if the steps whose tops weren't found have no barrier": "50 to 100 and 200 to 400 °C", "rev-vdW-DF2, if a metal atom can join or leave the film with one halogen, as at a kink": "50 to 100 and 200 to 400 °C", "solids_within_a_cycle": "At 275 °C rev-vdW-DF2 favours solid CuZn after Zn(C2H5)2, by 0.03 eV an atom. The model keeps such atoms on top, for another dose to remove, so a real film may be less pure, or that solid.", "self-limited growth, without the window's other conditions": {"rev-vdW-DF2": "50 to 100 and 200 to 400 °C", "r²SCAN+rVV10": "50 °C", "optB88-vdW": "50 to 400 °C", "RPBE": "50 to 375 °C"}}}